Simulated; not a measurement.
{"formula": "PtH2Cl6", "space_group": "C2/c", "property": "effective masses", "method": {"name": "r²SCAN+rVV10 without spin–orbit coupling or phonons, as the bare bands' conductivity masses, averaged over each edge's carriers at 300 K", "program": "The DFT code and BoltzTraP2 26.3.1"}, "notes": ["A carrier's mass is the harmonic mean over directions.", "The distance to the next band is the least at one k-point, among the states within 0.1 eV of the edge.", "A density-of-states mass gives the effective density of states at 300 K, and can lie under the conductivity mass where a band isn't parabolic.", "Values are capped at 50 mₑ. A heavier mass is only rough, and the interpolation's noise can make it far too light.", "Coordinates of k are in the reciprocal axes of the conventional cell.", "The remaining notes are on the crystal's structure and ground state.", "In our tests on compounds of Rh, Ir, Pd, Pt or Au with oxygen or a halogen, the gap in r²SCAN+rVV10 was typically 30 to 50% narrower than HSE06's, which may itself be too wide."], "caution": "Some of these results are doubtful; see the notes after them.", "values": {"electron_mass_mₑ": 24, "electron_masses_by_direction_mₑ": {"at 3° from c": 11, "at 3° from the normal to the bc plane": 47, "along b": "over 50"}, "electron_density_of_states_mass_mₑ": 14, "effective_density_of_conduction_states_at_300_K_per_cm3": 1.3e+21, "conduction_bottom_at": "Γ", "distance_to_the_next_conduction_band_eV": 0.0, "hole_mass_mₑ": 12, "hole_masses_by_direction_mₑ": {"at 26° from [101]": 8.2, "at 17° from [10−1]": 12, "along b": 19}, "hole_density_of_states_mass_mₑ": 15, "effective_density_of_valence_states_at_300_K_per_cm3": 1.4e+21, "valence_top_at": "zone-boundary point k = (0.5, 0.5, 0)", "distance_to_the_next_valence_band_eV": 0.0}, "structure": {"cell": {"a": 13.179, "b": 10.684, "c": 6.014, "beta": 112.8}, "sites": [["Pt", "4e", 0, 0.0809, 0.25], ["H", "8f", 0.1235, 0.4801, 0.8358], ["Cl", "8f", 0.1075, 0.0782, 1.0195], ["Cl", "8f", 0.1123, 0.2304, 0.4933], ["Cl", "8f", 0.1368, 0.4098, 1.0215]], "relaxed_in": "r²SCAN+rVV10", "starting_structure": "a calculated one from the Alexandria database"}, "ground_state": {"method": "r²SCAN+rVV10", "program": "dft", "energy_above_hull_meV_per_atom": 14, "magnetic_order": "none"}, "notes_on_the_results": {"notes": ["The conduction band comes within 0.02 eV of its bottom at the zone-boundary point k = (0.5, 0.5, 0) too.", "Electrons, whose edge lies at Γ: 11.4 mₑ at 3° from c, 47.3 at 3° from the normal to the bc plane and 72 along b, with a harmonic mean of 24.5. Their band comes within 0.02 eV of that edge at the zone-boundary point k = (0.5, 0.5, 0), where the gap counts as direct. Their density-of-states mass, with all bands and valleys, is 14.0 mₑ. At the edge's own wavevector, the next band lies 0.19 eV higher. Among the states within 0.1 eV of the edge, that vertical distance falls to zero.", "HSE06 puts the valence top at zone-boundary point k = (1, 0, 0), so the holes' masses may differ from these.", "The remaining notes are on the crystal's structure and ground state.", "The crystal's relaxation moved far from the starting structure."], "on_the_method": {"known_error": "We have no test on bands as narrow as its electrons' and holes', whose masses depend strongly on the functional, and whose real carriers often hop as small polarons."}}, "run_times": {"this_property": ["r²SCAN+rVV10 single point with band energies, 5 runs (18 atoms, 30 k-points): from 9 s (bands at 40 k-points) to 38 s (bands at 320 k-points) on 16 vCPUs (Intel Xeon), summing to 1.8 min.", "r²SCAN+rVV10 single point with band energies (18 atoms, 30 k-points, bands at 1 k-point): 17 s on 4 vCPUs (Intel Xeon).", "BoltzTraP2, band interpolation and Boltzmann transport (18 atoms, 12 bands, 336 irreducible k-points): 7 s on 4 vCPUs (Intel Xeon).", "Together these used 30 vCPU-minutes."]}}